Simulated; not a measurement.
{"formula": "CuPSe", "space_group": "Pnma", "property": "band gap", "method": {"name": "HSE06, without phonons or spin–orbit coupling", "program": "dft", "known_error": "In our tests HSE06 closed several narrow gaps, of up to 0.3 eV, and an optical one of 0.75 eV. A zero can also be false where the real crystal has a lower symmetry."}, "notes": ["The calculation keeps the crystal's symmetry, so it could miss a gap that needs orbitals or charges to order, or atoms to pair.", "The remaining notes are on the crystal's structure and ground state.", "r²SCAN puts Cu's and Ag's filled d levels too high, so such a compound's gap is typically 0.6 to 1.1 eV too narrow, and can close."], "values": {"band_gap_eV": 0.0}, "structure": {"cell": {"a": 11.522, "b": 3.723, "c": 5.409}, "sites": [["Cu", "4c", 0.1551, 0.25, 0.1081], ["P", "4c", 0.0109, 0.25, 0.3727], ["Se", "4c", 0.336, 0.25, 0.3277]], "relaxed_in": "r²SCAN", "starting_structure": "a guess, made by putting other elements into another crystal's structure, and relaxing or resizing it with learned potentials"}, "ground_state": {"method": "r²SCAN", "program": "dft", "energy_above_hull_meV_per_atom": 6, "band_gap_eV": 0.0, "magnetic_order": "none"}, "notes_on_the_results": {"notes": ["The valence and conduction bands overlap, by at least 0.08 eV."]}, "run_times": {"this_property": ["HSE06 single point with band energies (12 atoms, 64 k-points, bands at 12 k-points): 2.9 min on 16 vCPUs (AMD EPYC).", "HSE06 single point (12 atoms, 64 k-points): 57 s on 16 vCPUs (AMD EPYC).", "Together these used 62 vCPU-minutes."]}}